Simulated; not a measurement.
{"formula": "Sr2Zr7O16", "space_group": "R-3", "property": "point defect", "of": {"defect": "interstitial O"}, "method": {"name": "HSE06 supercell at one k-point, with the atoms held where r²SCAN left them after a search in PBEsol, and corrected for its size", "program": "VASP 6.6.1, with our DFT code for the band gap and the permittivities, and pydefect 0.10.1 for the correction"}, "notes": ["Charges from +2 to −2 were calculated, in a supercell of 75 atoms whose images lie 9.7 Å apart. There, at one mean-value k-point, away from Γ, VASP relaxed 18 defect structures with PBEsol, and then, with r²SCAN, the best at each charge that the defect held. A relaxation stops, often at its first step in the second functional, once it is predicted to gain under 4 meV more in the first or 8 meV in the second, and that gain is counted. One that runs out of steps may have up to 50 meV left. The size correction (after Kumagai and Oba) uses a static permittivity of 20 to 22 by axis.", "Only its likeliest places were calculated, so a lower one may have been missed. Only the nearest neighbours are listed, so longer bonds may be left out.", "The remaining notes are on the crystal's structure and ground state.", "The gap in r²SCAN is typically 20 to 30% too narrow, by our tests."], "caution": "Some of these results are doubtful; see the notes after them.", "values": {"host_band_gap_eV": 5.67, "stable_charges": [2, 0, -2], "transition_levels": [{"charges": "+2/0", "above_valence_band_eV": 0.93, "below_conduction_band_eV": 4.74}, {"charges": "0/-2", "above_valence_band_eV": 2.08, "below_conduction_band_eV": 3.59}]}, "structure": {"cell": {"a": 6.417, "c": 26.833}, "sites": [["Sr", "6c", 0, 0, 0.3335], ["Zr", "3a", 0, 0, 0], ["Zr", "18f", 0.0015, 0.3715, 0.885], ["O", "6c", 0, 0, 0.2367], ["O", "6c", 0, 0, 0.4283], ["O", "18f", 0.0057, 0.2802, 0.9577], ["O", "18f", 0.0135, 0.2898, 0.1367]], "relaxed_in": "r²SCAN", "starting_structure": "a calculated one from the Materials Project"}, "ground_state": {"method": "r²SCAN", "program": "our DFT code", "energy_above_hull_meV_per_atom": 0, "magnetic_order": "none"}, "notes_on_the_results": {"notes": ["VASP then ran HSE06 on five of the defect's structures and on the perfect cell, with the atoms held. Those are the states that were stable in r²SCAN or might become so, and the hybrid hasn't tested any other charge. The valence-band top is the perfect cell's highest level, moved by r²SCAN's step from its k-point to the true top, and the gap of 5.7 eV is HSE06's by our DFT code.", "As the Fermi level rises through the gap, the defect's charge goes from +2 to 0, then −2. (+2/0) lies 0.93 eV above the valence-band top and 4.74 eV below the conduction-band bottom. It takes more than one electron at once (negative U), and there the charge +1 lies 0.44 eV higher. (0/−2) lies 2.08 eV above the valence-band top and 3.59 eV below the conduction-band bottom. It takes more than one electron at once (negative U), and there the charge −1 lies 0.27 eV higher.", "Counting from the valence-band top, the study from r²SCAN's energies, in the same gap, has (+2/0) at 0.86 eV; (0/−2) at 1.94 eV.", "At a charge of −2, it has 8 O at 2.31 to 2.51 Å and 6 Zr at 2.33 to 2.36 Å. At a charge of 0, it has 1 O at 1.48 Å. At a charge of +2, it has 2 O at 1.48 Å.", "At a charge of +1, HSE06 leaves a force of 2.1 eV/Å, net of any in the perfect cell, on an atom of a localised state that misses being stable by 0.44 eV, so that state might gain up to some tenths of an eV by relaxing.", "HSE06 often makes so wide a gap too narrow, by a few tenths of an eV or, in the widest, by over 2 eV, so levels may lie further from one edge or both than is given, and one just inside the true gap may be missed."], "on_the_method": {"known_error": "This sort of defect wasn't checked systematically, but donors' levels deeper than 0.1 eV were 0.3 eV from measured ones on average, and anion vacancies' 0.5 eV."}}, "run_times": {"this_property": ["Our DFT code, r²SCAN single point (25 atoms, 32 k-points): 5 s on 4 vCPUs (AMD EPYC 9R45).", "Our DFT code, HSE06 single point with band energies (25 atoms, 25 k-points, bands at 3 k-points): 96 s on 16 vCPUs (AMD EPYC).", "Our DFT code, r²SCAN single point with band energies (25 atoms, 81 k-points, bands at 4 k-points): 15 s on 4 vCPUs (Intel Xeon 6975P-C).", "Our DFT code, r²SCAN DFPT Γ-point phonons, permittivity and Born charges with their ground state (25 atoms, 32 k-points, further k-points of its own for the field's response): 51 s on 16 vCPUs (AMD EPYC).", "pydefect, finite-size charge corrections, 20 runs: 2 to 3 s each on 4 vCPUs, summing to 42 s.", "Its runs, timed or not, include those on the perfect crystal, and the semilocal search for the defect's structures."]}}